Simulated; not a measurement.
{"title": "Cl* + H* → HCl(g), with one atom from each of two neighbouring top atoms that aren't dimerised (SiH–Cl and GeH–H) on otherwise H-covered Si(001)-2×1", "sort": "recombinative desorption", "process": "epitaxy on Si from the vapour, or its doping, pretreatment or contamination", "equation": "Cl* + H* → HCl(g)", "surface": "H-covered Si(001)-2×1: rows of dimers, of which one in eight is opened into two units like those of the dihydride. Each dangling bond bears H, except at the reacting site. The site is two neighbouring top atoms that aren't dimerised (Si and Ge), of which the first bears Cl and the second H. Each also has an outer H. In this step one atom leaves each of the two, so that they can dimerise. Both can instead leave one of them, which for H₂ on Si has a far lower barrier, so this needn't be the face's own. In the equation, * marks a group on the surface.", "series": [{"series": "recombinative desorption, as the site changes (reaction: Cl* + H* → HCl(g); crystal: Si; face: (001)-2×1; cover of the other sites: H; site's atoms: Si and Ge)", "what_changes": "the site", "here": "with one atom from each of two neighbouring top atoms that aren't dimerised (SiH–Cl and GeH–H)"}, {"series": "recombinative desorption, as the reaction changes (crystal: Si; face: (001)-2×1; cover of the other sites: H; site: two neighbouring top atoms that aren't dimerised; site's atoms: Si and Ge)", "what_changes": "the reaction", "here": "Cl* + H* → HCl(g), with one atom from each of two neighbouring top atoms that aren't dimerised (SiH–Cl and GeH–H)"}, {"series": "recombinative desorption, as the site's atoms change (reaction: Cl* + H* → HCl(g); crystal: Si; face: (001)-2×1; cover of the other sites: H; site: two neighbouring top atoms that aren't dimerised)", "what_changes": "the site's atoms", "here": "with one atom from each of two neighbouring top atoms that aren't dimerised (SiH–Cl and GeH–H)"}], "method": {"slab": "The slab has 7 atomic layers, and was built at the bulk's r²SCAN+rVV10 lattice constants. Its lowest two layers are held, as is the underside's ending of H. The top's reconstruction and cover were chosen, and weren't tested against others. For this record DFT relaxed all but the 64 held atoms of the slab's 162 (GeSi₁₁₁H₄₉Cl), in a periodic cell of 15.37 by 15.37 Å at 90° (2.36 nm²) that is 25 Å high.", "dft": "Plane-wave PAW DFT in our DFT code, with a cutoff of 510 eV (around which the plane waves fade out), the single k-point (0.25, 0.25), Gaussian smearing of 0.02 eV and a dipole correction. Each gas is one molecule in a box, at the same cutoff. Structures were converged on r²SCAN+rVV10's own forces, to 0.03 eV/Å unless a doubt says otherwise, by our optimiser, in which a learned potential only chooses the next point. Each energy is then a single point with a search for lower electronic states, magnetic ones included. The values in HSE06-D3(BJ), rev-vdW-DF2, RPBE and ωB97M-V are such single points on r²SCAN+rVV10's structures, and not those methods' own minima or saddles. RPBE has no dispersion term, so can put a state that dispersion binds, as it does a large adsorbed molecule, far too high.", "search": "Paths were searched with the potential PET-MAD (PET-MAD-S 1.6, learned from r²SCAN without spin), with D3(BJ) added. From 1 choice of reacting atoms it relaxed 109 poses with the bonds half made, tried to climb from 2 of them to saddles, and drove the bonds from 10 other starts, and found 12 paths, repeats included. 2 of the lowest paths were then tried in DFT. The record gives one that runs downhill from the gas if there is one, and otherwise the lowest, preferring those without side reactions. Each saddle has a negative curvature in DFT, and was followed down on both sides. A lower path, or another reaction altogether, may exist.", "clusters": "A value “on a cluster” is the slab's in ωB97M-V, plus the named method's less ωB97M-V's on H15ClGeSi8, which is cut from each structure around the reacting atoms, with H on its 12 cut bonds. A gas is its own cluster. Those runs are our DFT code's, all-electron and scalar-relativistic, with the functionals in x2c-TZVPPall with added diffuse functions, and with no counterpoise correction. CCSD(T) is on restricted Hartree–Fock orbitals, with a frozen core and frozen natural orbitals, in x2c-TZVPPall, and MP2 adds the step to x2c-QZVPPall with diffuse functions, without extrapolating. Whatever the cluster leaves out, such as most of a molecule's binding by dispersion, stays the hybrid's. As a test of the cut, the change from r²SCAN+rVV10 to ωB97M-V in the barrier differs by 0.00 eV between cluster and slab, or 0% of that value.", "zero_point_terms": "They are harmonic, from the vibrations of 10 atoms at and around the reacting bonds, with all the others held. Each is for r²SCAN+rVV10's own states, and needn't suit a method whose value is between others."}, "known_errors": ["This sort of step missed our check against measurements. Against 6 measured barriers to the desorption of H₂ from Si, Ge and diamond, and of HCl and HBr from Ge, with zero-point terms added and the lowest of our mechanisms for each, r²SCAN+rVV10 was off by 0.33 eV on average (15% of their mean size), and too high in 4. On the same structures the error was 0.34 eV (15%) in HSE06-D3(BJ), 0.43 eV (19%) in rev-vdW-DF2, 0.49 eV (21%) in RPBE. Of 8 differences over 0.3 eV between those cases, r²SCAN+rVV10 had the right sign in 8, and was off by 0.63 eV (39%) on average. Most of the references rest on desorption peaks with an assumed prefactor, and are uncertain by about 15%. The largest misses, on diamond, are each for one mechanism. ", "In 94 random steps of this kind, a second search with two to four times the tries found a path more than 0.1 eV lower, or one with no barrier, in 6, where barriers averaged 1.0 eV. Six slower ones hadn't ended, and neither search can find a mechanism that wasn't among its routes.", "On our structures, mostly of non-metals, VASP's single points repeated 133 of r²SCAN+rVV10's barriers to 0.008 eV on average (1% of their mean size), and 159 reaction energies to 0.012 eV (1%). A finer k-mesh moved such values by under 0.01 eV on average (under 1%), and by 0.17 eV at most.", "Energies are electronic ones, extrapolated to no smearing, with no zero-point, thermal or entropy terms and no spin–orbit coupling. They hold for this slab and coverage, and the slab's size wasn't varied for this case."], "reacting_bonds": {"site_and_mechanism": "the two groups join and leave", "bonds_to_form": ["Cl162–H161"], "bonds_to_break": ["Ge12–H161"], "pairs_that_the_search_drew_together": ["Si11–Ge12"], "bonds_free_to_break_or_stay": ["Si11–Cl162"]}, "outcome": "One saddle was found on the path.", "values": [{"quantity": "barrier", "definition": "The energy of the saddle less that of the surface before the step.", "eV": {"r²SCAN+rVV10": 1.99, "CCSD(T) on a cluster": 2.26, "HSE06-D3(BJ)": 2.06, "rev-vdW-DF2": 1.82, "RPBE": 1.86, "ωB97M-V": 2.25}, "agreement": "The slab's 4 methods with dispersion span 0.43 eV, or 22% of r²SCAN+rVV10's value.", "zero_point_term_to_add_eV": {"r²SCAN+rVV10": -0.09}}, {"quantity": "reverse barrier", "definition": "The energy of the saddle less that of the path's end.", "eV": {"r²SCAN+rVV10": 1.34, "CCSD(T) on a cluster": 1.63, "HSE06-D3(BJ)": 1.45, "rev-vdW-DF2": 1.23, "RPBE": 1.52, "ωB97M-V": 1.55}, "agreement": "The slab's 4 methods with dispersion span 0.32 eV, or 24% of r²SCAN+rVV10's value.", "zero_point_term_to_add_eV": {"r²SCAN+rVV10": -0.05}}, {"quantity": "reaction energy", "definition": "The energy of the products apart less that of the surface before the step. It's negative where the step releases energy. The surface after was relaxed from this path's end, and may not be in its lowest form.", "eV": {"r²SCAN+rVV10": 0.79, "CCSD(T) on a cluster": 0.78, "HSE06-D3(BJ)": 0.79, "rev-vdW-DF2": 0.73, "RPBE": 0.28, "ωB97M-V": 0.85}, "agreement": "The slab's 4 methods with dispersion agree on the sign, and span 0.12 eV, or 15% of r²SCAN+rVV10's value. RPBE, without dispersion, has the same sign as r²SCAN+rVV10.", "zero_point_term_to_add_eV": {"r²SCAN+rVV10": -0.06}}, {"quantity": "reaction energy before anything leaves", "definition": "The energy of the path's end less that of the surface before the step.", "eV": {"r²SCAN+rVV10": 0.65, "CCSD(T) on a cluster": 0.63, "HSE06-D3(BJ)": 0.61, "rev-vdW-DF2": 0.6, "RPBE": 0.34, "ωB97M-V": 0.7}, "agreement": "The slab's 4 methods with dispersion agree on the sign, and span 0.10 eV, or 15% of r²SCAN+rVV10's value. RPBE, without dispersion, has the same sign as r²SCAN+rVV10.", "zero_point_term_to_add_eV": {"r²SCAN+rVV10": -0.04}}, {"quantity": "desorption energy of what leaves", "definition": "The energy of the products apart less that of the path's end. It includes the surface's relaxation afterwards, and no barrier to it was searched for.", "eV": {"r²SCAN+rVV10": 0.14, "CCSD(T) on a cluster": 0.15, "HSE06-D3(BJ)": 0.18, "rev-vdW-DF2": 0.14, "RPBE": -0.07, "ωB97M-V": 0.15}, "agreement": "The slab's 4 methods with dispersion agree on the sign, and span 0.04 eV, or 29% of r²SCAN+rVV10's value. RPBE, without dispersion, has the opposite sign to r²SCAN+rVV10.", "zero_point_term_to_add_eV": {"r²SCAN+rVV10": -0.02}}], "rate_constants": {"about": "log₁₀ of rates in s⁻¹ over one saddle at one site, by harmonic transition-state theory. Each takes its method's energies, and r²SCAN+rVV10's quantum vibrations of the atoms that the zero-point terms cover, with those under 50 cm⁻¹ raised to that. The spread is that of the methods with dispersion. It isn't the whole error, since tunnelling, other paths, anharmonic motion and the other atoms' entropy are left out. None is given where a barrier is too low for the theory, or from a molecule that the method binds by under 3kT. They haven't been checked against measurements, and aren't rates of growth or etching.", "tables": [{"of": "From the surface before the step over the saddle.", "rates": [{"celsius": 400, "log10_per_second": {"r²SCAN+rVV10": -1.5, "CCSD(T) on a cluster": -3.5, "HSE06-D3(BJ)": -2.0, "rev-vdW-DF2": -0.2, "RPBE": -0.5, "ωB97M-V": -3.4}, "spread_in_decades": 3.3}, {"celsius": 600, "log10_per_second": {"r²SCAN+rVV10": 1.9, "CCSD(T) on a cluster": 0.3, "HSE06-D3(BJ)": 1.4, "rev-vdW-DF2": 2.8, "RPBE": 2.6, "ωB97M-V": 0.4}, "spread_in_decades": 2.5}, {"celsius": 800, "log10_per_second": {"r²SCAN+rVV10": 4.0, "CCSD(T) on a cluster": 2.7, "HSE06-D3(BJ)": 3.6, "rev-vdW-DF2": 4.7, "RPBE": 4.6, "ωB97M-V": 2.7}, "spread_in_decades": 2.0}, {"celsius": 1000, "log10_per_second": {"r²SCAN+rVV10": 5.4, "CCSD(T) on a cluster": 4.3, "HSE06-D3(BJ)": 5.1, "rev-vdW-DF2": 6.1, "RPBE": 5.9, "ωB97M-V": 4.4}, "spread_in_decades": 1.8}]}]}, "states": {"about": "All of these are r²SCAN+rVV10's, unless a key names another method. An atom's number is its place in the cell, and a bonded neighbour is any atom within about 1.3 times the sum of the covalent radii, which at a saddle can be a mere contact. Energies count from the surface before the step, with any arriving gas far away. An imaginary wavenumber is from DFT's curvature along a direction that the optimiser's model gave, so its size is a lower limit. Stiff vibrations are the harmonic ones above 1300 cm⁻¹, of the atoms around the reacting bonds alone. Bader's charges are left out where their basins were doubtful, and on a slab with covalent bonds between like atoms, where their signs can mislead. Löwdin's are on another scale, and are too positive by the electrons that their orbitals miss, as their mean shows. A slab's gap and edges are those of the whole thin slab at its k-points, surface states and underside included, so they aren't the material's own. Those points omit Γ, so they can overstate even the slab's gap, and serve only to compare states. Where a molecule has no bound empty level, its LUMO is a state of its box. The dipole is the whole cell's, and is positive where its positive end is on top.", "in_order": [{"state": "the surface before the step", "is": "a minimum", "energy_eV": 0.0, "lengths_Å": {"Cl162–H161": 2.66, "Ge12–H161": 1.52, "Si11–Ge12": 4.3, "Si11–Cl162": 2.07}, "stiff_vibrations_per_cm": [2077, 2150, 2164], "bonded_neighbours_Å": {"Si11": "H145 1.49, Cl162 2.07, Si23 2.35, Si27 2.35", "Ge12": "H161 1.52, H146 1.54, Si24 2.38, Si28 2.38", "H161": "Ge12 1.52", "Cl162": "Si11 2.07"}, "loewdin_charges_e": {"Si11": 0.49, "Ge12": 0.12, "H161": -0.01, "Cl162": -0.24, "mean of all atoms": 0.04}, "gap_eV": {"r²SCAN+rVV10": 1.98, "HSE06-D3(BJ)": 2.44}, "band_edges_from_the_vacuum_eV": {"r²SCAN+rVV10": {"highest_filled": -5.47, "lowest_empty": -3.49}, "HSE06-D3(BJ)": {"highest_filled": -5.72, "lowest_empty": -3.29}}, "dipole_e_Å": 0.09}, {"state": "the path's start", "is": "a minimum", "energy_eV": 0.0, "lengths_Å": {"Cl162–H161": 2.68, "Ge12–H161": 1.52, "Si11–Ge12": 4.33, "Si11–Cl162": 2.07}}, {"state": "the saddle", "is": "a saddle", "energy_eV": 1.99, "lengths_Å": {"Cl162–H161": 1.94, "Ge12–H161": 1.8, "Si11–Ge12": 2.98, "Si11–Cl162": 3.12}, "angles_deg": {"Ge12–H161–Cl162": 121, "Si11–Cl162–H161": 28}, "imaginary_wavenumber_per_cm": 610, "stiff_vibrations_per_cm": [1467, 2101, 2204], "bonded_neighbours_Å": {"Si11": "H145 1.48, H161 1.69, Si23 2.35, Si27 2.35, Ge12 2.98", "Ge12": "H146 1.53, H161 1.80, Si24 2.38, Si28 2.39, Si11 2.98", "H161": "Si11 1.69, Ge12 1.80", "Cl162": "none"}, "loewdin_charges_e": {"Si11": 0.35, "Ge12": 0.24, "H161": 0.05, "Cl162": -0.54, "mean of all atoms": 0.04}, "gap_eV": {"r²SCAN+rVV10": 1.91, "HSE06-D3(BJ)": 2.4}, "dipole_e_Å": -0.3}, {"state": "the path's end", "is": "a minimum", "energy_eV": 0.65, "lengths_Å": {"Cl162–H161": 1.29, "Ge12–H161": 3.46, "Si11–Ge12": 2.45, "Si11–Cl162": 4.11}, "stiff_vibrations_per_cm": [2076, 2103, 2858], "bonded_neighbours_Å": {"Si11": "H145 1.50, Si23 2.35, Si27 2.35, Ge12 2.45", "Ge12": "H146 1.53, Si24 2.39, Si28 2.39, Si11 2.45", "H161": "Cl162 1.29", "Cl162": "H161 1.29"}, "loewdin_charges_e": {"Si11": 0.16, "Ge12": 0.02, "H161": 0.26, "Cl162": -0.19, "mean of all atoms": 0.04}, "gap_eV": {"r²SCAN+rVV10": 1.98, "HSE06-D3(BJ)": 2.44}, "dipole_e_Å": 0.06}, {"state": "the surface after the step", "is": "a minimum", "lengths_Å": {"Si11–Ge12": 2.45}, "stiff_vibrations_per_cm": [2064, 2160], "bonded_neighbours_Å": {"Si11": "H145 1.49, Si23 2.35, Si27 2.35, Ge12 2.45", "Ge12": "H146 1.54, Si24 2.39, Si28 2.39, Si11 2.45"}, "loewdin_charges_e": {"Si11": 0.18, "Ge12": 0.03, "mean of all atoms": 0.04}, "gap_eV": {"r²SCAN+rVV10": 1.98, "HSE06-D3(BJ)": 2.44}, "band_edges_from_the_vacuum_eV": {"r²SCAN+rVV10": {"highest_filled": -5.37, "lowest_empty": -3.39}, "HSE06-D3(BJ)": {"highest_filled": -5.62, "lowest_empty": -3.18}}, "dipole_e_Å": 0.21}, {"state": "the leaving gas", "is": "a molecule of HCl", "lengths_Å": {"Cl162–H161": 1.28}, "stiff_vibrations_per_cm": [2970], "bonded_neighbours_Å": {"H161": "Cl162 1.28", "Cl162": "H161 1.28"}, "loewdin_charges_e": {"H161": 0.28, "Cl162": -0.19, "mean of all atoms": 0.05}, "homo_lumo_gap_eV": {"r²SCAN+rVV10": 7.77, "HSE06-D3(BJ)": 8.29}}]}, "structures": {"about": "Positions in Å of the reacting groups and the atoms that hold them, with the vacuum along +z. The slab is periodic in its plane, so two bonded atoms may be printed a cell apart. The minima and saddles are r²SCAN+rVV10's.", "the path's start": "Si11 7.38 7.69 15.05; Ge12 11.70 7.69 15.12; Si23 7.75 5.74 13.78; Si24 11.48 5.74 13.77; Si27 7.75 9.63 13.78; Si28 11.48 9.64 13.77; H145 5.91 7.69 15.30; H146 13.15 7.69 15.64; H161 10.79 7.69 16.34; Cl162 8.18 7.69 16.96", "the saddle": "Si11 8.13 7.67 15.03; Ge12 11.11 7.65 15.01; Si23 7.81 5.73 13.74; Si24 11.42 5.68 13.71; Si27 7.77 9.66 13.82; Si28 11.43 9.69 13.81; H145 7.41 7.51 16.32; H146 11.71 7.53 16.41; H161 9.57 8.11 15.81; Cl162 9.50 9.51 17.15", "the path's end": "Si11 8.38 7.68 14.97; Ge12 10.83 7.68 15.02; Si23 7.79 5.75 13.76; Si24 11.43 5.74 13.76; Si27 7.79 9.62 13.77; Si28 11.43 9.64 13.77; H145 7.82 7.67 16.37; H146 11.38 7.67 16.45; H161 8.88 8.77 17.66; Cl162 9.49 9.58 18.45"}, "run_times": ["relaxations with the learned potential PET-MAD and D3(BJ) (162 atoms): 47 s on 8 vCPUs (AMD EPYC).", "search for the step's paths with the learned potential PET-MAD and D3(BJ) (162 atoms): 816 s on 16 vCPUs (AMD EPYC).", "r²SCAN+rVV10 relaxation in our DFT code, with the learned potential PET-MAD choosing the steps, 2 runs (160 to 162 atoms): 77 to 78 s each on 16 vCPUs (AMD EPYC, Intel Xeon).", "r²SCAN+rVV10 single point in our DFT code, with a search for lower electronic states, 6 runs (160 to 162 atoms): 90 to 276 s each on 16 vCPUs (AMD EPYC, Intel Xeon).", "r²SCAN+rVV10 search for saddles and their ends in our DFT code, with the learned potential PET-MAD choosing the steps (162 atoms): 1,674 s on 16 vCPUs (AMD EPYC).", "r²SCAN+rVV10 relaxation of a molecule in our DFT code, with the learned potential PET-MAD choosing the steps (2 atoms): 16 s on 8 vCPUs (AMD EPYC).", "r²SCAN+rVV10 single point of a molecule in our DFT code, with a search for lower electronic states (2 atoms): 12 s on 8 vCPUs (AMD EPYC).", "rev-vdW-DF2 single point of a molecule in our DFT code, with a search for lower electronic states (2 atoms): 11 s on 8 vCPUs (AMD EPYC).", "RPBE single point of a molecule in our DFT code, with a search for lower electronic states (2 atoms): 8 s on 8 vCPUs (AMD EPYC).", "HSE06-D3(BJ) single point of a molecule in our DFT code, with a search for lower electronic states (2 atoms): 11 s on 8 vCPUs (AMD EPYC).", "ωB97M-V single point of a molecule in our DFT code, with a search for lower electronic states (2 atoms): 32 s on 8 vCPUs (AMD EPYC).", "rev-vdW-DF2 single point in our DFT code, with a search for lower electronic states (162 atoms): 65 s on 16 vCPUs (AMD EPYC).", "RPBE single point in our DFT code, with a search for lower electronic states (162 atoms): 51 s on 16 vCPUs (AMD EPYC).", "HSE06-D3(BJ) single point in our DFT code, with a search for lower electronic states (162 atoms): 22 s on one H200.", "ωB97M-V single point in our DFT code, with a search for lower electronic states (162 atoms): 68 s on one H200.", "rev-vdW-DF2 single points on 3 structures in our DFT code, with a search for lower electronic states (162 atoms): 214 s on 16 vCPUs (AMD EPYC).", "RPBE single points on 3 structures in our DFT code, with a search for lower electronic states (162 atoms): 180 s on 16 vCPUs (AMD EPYC).", "HSE06-D3(BJ) single points on 3 structures in our DFT code, with a search for lower electronic states (162 atoms): 69 s on one H200.", "ωB97M-V single points on 3 structures in our DFT code, with a search for lower electronic states (162 atoms): 187 s on one H200.", "r²SCAN+rVV10 force constants by finite differences in our DFT code, 4 runs (160 to 162 atoms): 519 to 853 s each on 16 vCPUs (AMD EPYC).", "r²SCAN+rVV10 force constants by finite differences in our DFT code (2 atoms): 22 s on 8 vCPUs (AMD EPYC).", "single points of a molecule or a capped cluster in HSE06-D3(BJ), ωB97M-V, r²SCAN+rVV10, in a triple-zeta basis, in our DFT code, 5 runs (2 to 25 atoms): 7 to 56 s each on 8 vCPUs (AMD EPYC).", "CCSD(T) of a molecule or a capped cluster in a triple-zeta basis, with MP2 in a quadruple-zeta one, in our DFT code, 4 runs (23 to 25 atoms): 118 to 246 s each on 32 vCPUs (AMD EPYC, Intel Xeon).", "CCSD(T) of a molecule or a capped cluster in a triple-zeta basis, with MP2 in a quadruple-zeta one, in our DFT code (2 atoms): 7 s on 8 vCPUs (AMD EPYC)."]}